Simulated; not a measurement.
{"title": "CF₄ breaking the Si–O back bond of (*O)₂SiF₂, on amorphous SiO₂ with 4.1 OH per nm² (after 1 HF), at site 1", "sort": "cleavage of a back bond", "process": "chemical etching, by neutral molecules or atoms in a vacuum, with no ions, light or solvent", "equation": "(*O)₂SiF₂ + CF₄(g) → (*O)SiF₃ + *OCF₃", "notation": "A star marks an atom that is bound to the rest of the solid, a dot a dangling bond, and (g) one molecule or atom in the gas.", "surface": "amorphous SiO₂ with 4.1 OH per nm². On the reacting Si atom, F took the place of OH. The surface had already been through (*O)₃SiF + HF(g) → (*O)₂SiF₂ + *OH. Each earlier step gave the lowest such product that a search found, whatever its barrier. The values are those of this slab's site 1 alone, and a glass's other sites can differ widely, even with the same formula.", "molecules": ["CF₄, carbon tetrafluoride"], "series": [{"series": "A molecule breaks one of a surface atom's bonds (the proton's relay: none; the surface: amorphous SiO₂ with 4.1 OH per nm²; the site: 1; the bond: to *O (a back bond); the atom's end groups: F₂; the atom's bonds to the solid: 2; the earlier steps: 1 × HF)", "what_changes": "the etchant", "here": "CF₄"}, {"series": "A molecule breaks one of a surface atom's bonds (the etchant: CF₄; the proton's relay: none; the atom's end groups: F₂; the atom's bonds to the solid: 2; the earlier steps: 1 × HF; the kind of bond: one to the solid)", "what_changes": "the surface and its site", "here": "amorphous SiO₂ with 4.1 OH per nm²; site 1; (*O)₂SiF₂; bond to *O (a back bond)"}, {"series": "A molecule breaks one of a surface atom's bonds (the etchant: CF₄; the proton's relay: none; the surface: amorphous SiO₂ with 4.1 OH per nm²; the site: 1; the atom's end groups at first: F; the kind of bond: one to the solid; the earlier steps' gas: HF)", "what_changes": "the number of earlier steps on that atom", "here": "1, (*O)₂SiF₂, bond to *O (a back bond)"}], "method": {"slab": "The slab was cut from a glass that the learned potential PET-MAD-S 1.6 quenched from the melt, and that r²SCAN+rVV10 relaxed to zero stress. Its lower part is held, and the cut bonds there are capped with H or OH. That potential chose which silanols to condense, and annealed the top, and r²SCAN+rVV10 then chose among several forms. For this record DFT relaxed all but the 34 held atoms of the slab's 102 (Si₂₉H₁₂O₅₉F₂), in a periodic cell of 12.05 by 12.04 Å at 91° (1.45 nm²) that is 25 Å high. The cell's sides and the held atoms' places were set beforehand, with our DFT code, another plane-wave PAW code.", "dft": "Plane-wave PAW DFT in VASP 6.6.1, with a cutoff of 500 eV, the Γ point alone, Gaussian smearing of 0.01 eV and a dipole correction. Each gas is one molecule in a box, at the same cutoff. The PAW datasets are VASP's C_GW_new, F_GW_new, H_GW, O_GW_new and Si, whose projectors are applied in real space on slabs. Structures were converged on r²SCAN+rVV10's own forces, to 0.03 eV/Å unless a doubt says otherwise, by our optimiser, in which a learned potential only chooses the next point. Each energy is then a single point from a fresh start, with its total moment held at a whole number. Where a closed shell on a slab had orbitals that polarise easily, or a narrow gap, a start with opposed moments was tried too, and a triplet if that won, if the gap was narrow or, in r²SCAN+rVV10, if one atom had filled and empty levels close together. A molecule with a small gap was tried at other total moments. Other methods began from r²SCAN+rVV10's moments, and on a slab kept an open shell's total. The lowest state is given, and that search can miss a lower one. The values in HSE06-D3(BJ), rev-vdW-DF2 and RPBE are such single points on r²SCAN+rVV10's structures, and not those methods' own minima or saddles. RPBE has no dispersion term, so can put a state that dispersion binds, as it does a large adsorbed molecule, far too high. Short launches in RPBE start each run, seed its spins, and print the charges of r²SCAN+rVV10's orbitals, which they then hold still. Their energies and forces, of which VASP can warn, aren't used. HSE06's exact exchange is on VASP's coarser grid (PRECFOCK = Fast), which by an estimate puts about 1% of such cases off by 0.02 to 0.05 eV, or over 10% of a small value.", "search": "Paths were searched with the potential PET-MAD (PET-MAD-S 1.6, learned from r²SCAN without spin), with D3(BJ) added. From 2 choices of reacting atoms it relaxed 154 poses with the bonds half made, tried to climb from 4 of them to saddles, and drove the bonds from 16 other starts, and found 16 paths, repeats included. 4 of the lowest paths were then tried in DFT. The record gives one that runs downhill from the gas if there is one, and otherwise the lowest, preferring those without side reactions. Each saddle has a negative curvature in DFT, and was followed down on both sides. A lower path, or another reaction altogether, may exist. Any barrier between the gas and the path's start wasn't searched for in DFT. Beside those counts, a second search from 23 new starts, with another learned potential, offered DFT two further paths. The path that is given came from it. The lowest product was also sought by a second search, from new starts.", "clusters": "A value “on a cluster” is the slab's in HSE06-D3(BJ), plus the named method's less HSE06-D3(BJ)'s on CH4F6O2Si2, which is cut from each structure around the reacting atoms, with H on its 4 cut bonds. A gas is its own cluster. Those runs are PySCF's, all-electron and scalar-relativistic (X2C), with density fitting and no counterpoise correction. The functionals are in x2c-TZVPPall with added diffuse functions, and the VV10 and rVV10 terms are evaluated on densities that were converged without them. CCSD(T) is on restricted Hartree–Fock orbitals in x2c-TZVPPall, with a frozen core, and without the empty natural orbitals that MP2 and HSE06 hardly fill. MP2 adds those orbitals and the step to x2c-QZVPPall with diffuse functions, without extrapolating. Whatever the cluster leaves out, such as most of a molecule's binding by dispersion, stays the hybrid's. As a test of the cut, the change from r²SCAN+rVV10 to HSE06-D3(BJ) in the barrier differs by 0.05 eV between cluster and slab, or 2% of that value. In six steps of deposition, ωB97M-V's values on a cluster lay a mean 0.07 eV (6%) from its values on the whole slab in our DFT code, mostly binding more, and 0.19 eV (25%) for one adsorption.", "zero_point_terms": "They are harmonic, from the vibrations of 11 atoms at and around the reacting bonds, with all the others held. DFT's are from central differences of 0.03 Å, which soften the turning of an X–H, so that a free H₂'s or HF's reads up to about 200i cm⁻¹. "}, "known_errors": ["Where 17 saddles from the same search were set against experiments, mostly for small molecules on silicon and metals, r²SCAN+rVV10's energy from the gas was off by 0.38 eV on average (70% of their mean size), and too low in 16. Against seven measured activation energies of eliminations from silanes, halodisilanes and germanes in the gas, r²SCAN+rVV10 with zero-point terms was off by 0.18 eV on average (8%), and missed our mark on the changes between like reactions (0.28 eV off, or about 100% of their mean size). On those molecules ωB97M-V (7%) and CCSD(T) (5%) met our marks. The highest step of one atom's removal didn't predict the measured activation energies of eight whole etches of Si and SiO₂, and missed our mark. Three of those, all by halogens or their atoms, had a stage for which no path to a stable product was found, and the other five were off by 0.8 eV on average (about 80%). These checks, and any counts of repeated searches, are from calculations in our DFT code, another code. The quickest 26 of 28 steps that were searched afresh in both codes had the same sort of outcome, though in one a search found only a part of the path. Their r²SCAN+rVV10 barriers and other energies differed by a mean 0.018 eV (under 2%), and by at most 0.05 eV but for two reaction energies (0.13 and 0.28 eV), whose searches probably found different products. The other 2 weren't compared.", "In a random 44 steps with a whole barrier, a harder search from another seed moved that by a mean 0.04 eV (3%), and lowered no highest saddle by over 0.05 eV, but in two it found only a barrier 0.3 or 0.5 eV (5 or 48%) higher. Of eight with a partial or stray path, it lowered one by 1.05 eV (75% of those barriers' mean). Of 11 with no barrier, it gave a saddle in one. ", "Energies are electronic ones, extrapolated to no smearing, with no zero-point, thermal or entropy terms and no spin–orbit coupling. They hold for this slab and coverage, and the slab's size wasn't varied for this case.", "A surface that earlier steps prepared may not be in its lowest form. "], "doubts": ["This is one patch of 1.5 nm² of one glass, whose sites differ from each other and from other patches'. It has strained small rings, and hollows about 5 Å deep."], "reacting_bonds": {"mechanism_searched": "The reacting Si atom gains F, and the O atom from which it parts gains CF₃.", "site_and_mechanism": "directly", "bonds_to_form": ["Si74–F104", "O77–C103"], "bonds_to_break": ["F104–C103", "Si74–O77"]}, "outcome": "One saddle was found on the path.", "values": [{"quantity": "barrier", "definition": "The energy of the saddle less that of the adsorbed complex. The path itself starts 0.07 eV above the latter, and no barrier between those two was calculated.", "eV": {"r²SCAN+rVV10": 2.9, "CCSD(T) on a cluster": 3.24, "HSE06-D3(BJ)": 3.17, "rev-vdW-DF2": 2.79, "RPBE": 2.99, "ωB97M-V on a cluster": 3.06}, "agreement": "The slab's 3 methods with dispersion span 0.38 eV, or 13% of r²SCAN+rVV10's value.", "zero_point_term_to_add_eV": {"r²SCAN+rVV10": -0.01}}, {"quantity": "saddle's energy from the gas", "definition": "The energy of the saddle less that of the reactants apart. It's negative where the saddle lies below the gas's level.", "eV": {"r²SCAN+rVV10": 2.55, "CCSD(T) on a cluster": 3.03, "HSE06-D3(BJ)": 2.97, "rev-vdW-DF2": 2.56, "RPBE": 3.45, "ωB97M-V on a cluster": 2.86}, "agreement": "The slab's 3 methods with dispersion agree on the sign, and span 0.42 eV, or 16% of r²SCAN+rVV10's value. RPBE, without dispersion, has the same sign as r²SCAN+rVV10.", "zero_point_term_to_add_eV": {"r²SCAN+rVV10": 0.01}}, {"quantity": "reverse barrier", "definition": "The energy of the saddle less that of the path's end.", "eV": {"r²SCAN+rVV10": 2.98, "CCSD(T) on a cluster": 3.36, "HSE06-D3(BJ)": 3.24, "rev-vdW-DF2": 2.92, "RPBE": 3.42, "ωB97M-V on a cluster": 3.17}, "agreement": "The slab's 3 methods with dispersion span 0.32 eV, or 11% of r²SCAN+rVV10's value.", "zero_point_term_to_add_eV": {"r²SCAN+rVV10": -0.01}}, {"quantity": "largest rise", "definition": "Each method's own largest rise from one state to a later one, between the reactants and the products, among the states that it calculated. In r²SCAN+rVV10 it's from the adsorbed complex to the saddle.", "eV": {"r²SCAN+rVV10": 2.9, "CCSD(T) on a cluster": 3.24, "HSE06-D3(BJ)": 3.17, "rev-vdW-DF2": 2.79, "RPBE": 3.45, "ωB97M-V on a cluster": 3.06}, "agreement": "The slab's 3 methods with dispersion span 0.38 eV, or 13% of r²SCAN+rVV10's value.", "zero_point_term_to_add_eV": {"r²SCAN+rVV10": -0.01}}, {"quantity": "adsorption energy", "definition": "The energy of the adsorbed complex less that of the reactants apart. It's negative where the gas binds, before it reacts. Only places near the reacting sites were searched.", "eV": {"r²SCAN+rVV10": -0.35, "CCSD(T) on a cluster": -0.21, "HSE06-D3(BJ)": -0.2, "rev-vdW-DF2": -0.23, "RPBE": 0.46, "ωB97M-V on a cluster": -0.21}, "agreement": "The slab's 3 methods with dispersion agree on the sign, and span 0.15 eV, or 43% of r²SCAN+rVV10's value. RPBE, without dispersion, has the opposite sign to r²SCAN+rVV10.", "zero_point_term_to_add_eV": {"r²SCAN+rVV10": 0.02}}, {"quantity": "reaction energy", "definition": "The energy of the path's end less that of the reactants apart. It's negative where the step releases energy. The product is the minimum in which this path ends, and may not be the lowest.", "eV": {"r²SCAN+rVV10": -0.43, "CCSD(T) on a cluster": -0.32, "HSE06-D3(BJ)": -0.26, "rev-vdW-DF2": -0.36, "RPBE": 0.04, "ωB97M-V on a cluster": -0.31}, "agreement": "The slab's 3 methods with dispersion agree on the sign, and span 0.17 eV, or 40% of r²SCAN+rVV10's value. RPBE, without dispersion, has the opposite sign to r²SCAN+rVV10.", "zero_point_term_to_add_eV": {"r²SCAN+rVV10": 0.01}}, {"quantity": "reaction energy to the lowest product found", "definition": "The same equation's energy, to the lowest product of a separate search over sites and conformers, which a learned potential proposed and DFT relaxed. No path to that product was calculated. This case's series take this value. Its route or site: directly. In it Si74 is bonded to F100, F104, F101 and O77; O78 is bonded to C103 and Si71; C103 is bonded to F105, F106, O78 and F107; F104 is bonded to Si74.", "eV": {"r²SCAN+rVV10": -0.58, "HSE06-D3(BJ)": -0.44, "rev-vdW-DF2": -0.51, "RPBE": -0.01}, "agreement": "The slab's 3 methods with dispersion agree on the sign, and span 0.14 eV, or 24% of r²SCAN+rVV10's value."}], "rate_constants": {"about": "log₁₀ of rates in s⁻¹ over one saddle at one site, by harmonic transition-state theory. Each takes its method's energies, and r²SCAN+rVV10's quantum vibrations of the atoms that the zero-point terms cover, with those under 50 cm⁻¹ raised to that. The spread is that of the methods with dispersion. It isn't the whole error, since tunnelling, other paths, anharmonic motion and the other atoms' entropy are left out. None is given where a barrier is too low for the theory, or from a molecule that the method binds by under 3kT. They haven't been checked against measurements, and aren't rates of growth or etching.", "tables": [{"of": "From the gas over the saddle. It's for a free site and an ideal gas at 1 Torr, and holds while adsorbed molecules mostly desorb again. None is given where they would mostly fill the site.", "rates": [{"celsius": 25, "log10_per_second": {"r²SCAN+rVV10": -42.4, "CCSD(T) on a cluster": -50.6, "HSE06-D3(BJ)": -49.5, "rev-vdW-DF2": -42.6, "RPBE": -57.7, "ωB97M-V on a cluster": -47.6}, "spread_in_decades": 8.2}, {"celsius": 250, "log10_per_second": {"r²SCAN+rVV10": -23.5, "CCSD(T) on a cluster": -28.1, "HSE06-D3(BJ)": -27.5, "rev-vdW-DF2": -23.6, "RPBE": -32.2, "ωB97M-V on a cluster": -26.4}, "spread_in_decades": 4.6}, {"celsius": 600, "log10_per_second": {"r²SCAN+rVV10": -13.2, "CCSD(T) on a cluster": -16.0, "HSE06-D3(BJ)": -15.7, "rev-vdW-DF2": -13.3, "RPBE": -18.4, "ωB97M-V on a cluster": -15.0}, "spread_in_decades": 2.8}]}, {"of": "From the adsorbed complex over the saddle. The molecule can desorb instead, so this doesn't rank gases by how readily they react.", "rates": [{"celsius": 25, "log10_per_second": {"r²SCAN+rVV10": -37.2, "CCSD(T) on a cluster": -42.9, "HSE06-D3(BJ)": -41.8, "rev-vdW-DF2": -35.3, "RPBE": null, "ωB97M-V on a cluster": -40.0}, "spread_in_decades": 7.6}, {"celsius": 250, "log10_per_second": {"r²SCAN+rVV10": -16.2, "CCSD(T) on a cluster": -19.5, "HSE06-D3(BJ)": -18.8, "rev-vdW-DF2": -15.2, "RPBE": null, "ωB97M-V on a cluster": -17.8}, "spread_in_decades": 4.3}, {"celsius": 600, "log10_per_second": {"r²SCAN+rVV10": -5.1, "CCSD(T) on a cluster": null, "HSE06-D3(BJ)": null, "rev-vdW-DF2": null, "RPBE": null, "ωB97M-V on a cluster": null}}]}, {"of": "Backwards from the path's end over the saddle.", "rates": [{"celsius": 25, "log10_per_second": {"r²SCAN+rVV10": -38.8, "CCSD(T) on a cluster": -45.1, "HSE06-D3(BJ)": -43.1, "rev-vdW-DF2": -37.7, "RPBE": -46.1, "ωB97M-V on a cluster": -41.9}, "spread_in_decades": 7.4}, {"celsius": 250, "log10_per_second": {"r²SCAN+rVV10": -17.1, "CCSD(T) on a cluster": -20.8, "HSE06-D3(BJ)": -19.6, "rev-vdW-DF2": -16.5, "RPBE": -21.3, "ωB97M-V on a cluster": -18.9}, "spread_in_decades": 4.3}, {"celsius": 600, "log10_per_second": {"r²SCAN+rVV10": -5.6, "CCSD(T) on a cluster": -7.8, "HSE06-D3(BJ)": -7.1, "rev-vdW-DF2": -5.3, "RPBE": -8.1, "ωB97M-V on a cluster": -6.7}, "spread_in_decades": 2.5}]}]}, "states": {"about": "All of these are r²SCAN+rVV10's, unless a key names another method. An atom's number is its place in the cell, and a bonded neighbour is any atom within about 1.3 times the sum of the covalent radii, which at a saddle can be a mere contact. Energies count from the surface before the step, with any arriving gas far away. An imaginary wavenumber is from DFT's curvature along a direction that the optimiser's model gave, so its size is roughly a lower limit. Stiff vibrations are the harmonic ones above 1300 cm⁻¹, of the atoms around the reacting bonds alone. A slab's gap and edges are those of the whole thin slab at its k-points, surface states and underside included, so they aren't the material's own. Where a molecule has no bound empty level, its LUMO is a state of its box. The dipole is the whole cell's, and is positive where its positive end is on top. Bader's charges are from VASP's smooth valence density, in basins that critic2 found, and in tests lay up to 0.23 e from those of our DFT code (about 6% of Si's, and 10% of H's). ", "in_order": [{"state": "the surface before the step", "is": "a minimum", "lengths_Å": {"Si74–O77": 1.61}, "bonded_neighbours_Å": {"Si74": "F100 1.57, F101 1.58, O78 1.60, O77 1.61", "O77": "Si74 1.61, Si69 1.62"}, "bader_charges_e": {"Si74": 3.27, "O77": -1.62}, "gap_eV": {"r²SCAN+rVV10": 6.33, "HSE06-D3(BJ)": 7.42}, "band_edges_from_the_vacuum_eV": {"r²SCAN+rVV10": {"highest_filled": -8.03, "lowest_empty": -1.7}, "HSE06-D3(BJ)": {"highest_filled": -8.96, "lowest_empty": -1.54}}, "dipole_e_Å": -0.29, "angles_deg": {"Si74–O77–Si69": 133}}, {"state": "the arriving gas", "is": "a molecule of CF₄", "lengths_Å": {"F104–C103": 1.32}, "bonded_neighbours_Å": {"C103": "F106 1.32, F107 1.32, F104 1.32, F105 1.32", "F104": "C103 1.32"}, "bader_charges_e": {"C103": 2.64, "F104": -0.66}, "homo_lumo_gap_eV": {"r²SCAN+rVV10": 10.78, "HSE06-D3(BJ)": 11.86}}, {"state": "the adsorbed complex", "is": "a minimum off the path, the lowest that was found with the gas whole, which may lie at another site", "energy_eV": -0.35, "lengths_Å": {"F104–C103": 1.32, "F105–O63": 2.8, "F105–Si69": 3.39}, "bonded_neighbours_Å": {"O63": "H102 0.97, Si48 1.61", "Si69": "O76 1.61, O77 1.62, O90 1.63, O58 1.64", "C103": "F107 1.32, F104 1.32, F105 1.33, F106 1.33", "F104": "C103 1.32", "F105": "C103 1.33"}, "bader_charges_e": {"O63": -1.5, "Si69": 3.24, "C103": 2.63, "F104": -0.66, "F105": -0.67, "sum over the atoms from the gas": -0.02}, "gap_eV": {"r²SCAN+rVV10": 6.38, "HSE06-D3(BJ)": 7.53}, "dipole_e_Å": -0.7}, {"state": "the path's start", "is": "a minimum", "energy_eV": -0.28, "lengths_Å": {"Si74–F104": 4.11, "O77–C103": 4.31, "F104–C103": 1.32, "Si74–O77": 1.61}}, {"state": "the saddle", "is": "a saddle", "energy_eV": 2.55, "lengths_Å": {"Si74–F104": 1.7, "O77–C103": 2.49, "F104–C103": 2.37, "Si74–O77": 1.7}, "angles_deg": {"C103–F104–Si74": 112, "O77–Si74–F104": 85, "F104–C103–O77": 56, "Si74–O77–C103": 107}, "stiff_vibrations_per_cm": [1575, 1588], "bonded_neighbours_Å": {"Si74": "F100 1.59, F101 1.65, F104 1.70, O77 1.70, O78 1.71", "O77": "Si69 1.63, Si74 1.70", "C103": "F106 1.25, F107 1.25, F105 1.25", "F104": "Si74 1.70"}, "bader_charges_e": {"Si74": 3.29, "O77": -1.58, "C103": 2.65, "F104": -0.83, "sum over the atoms from the gas": 0.0}, "gap_eV": {"r²SCAN+rVV10": 2.18, "HSE06-D3(BJ)": 3.47}, "dipole_e_Å": -0.28}, {"state": "the path's end", "is": "a minimum", "energy_eV": -0.43, "lengths_Å": {"Si74–F104": 1.56, "O77–C103": 1.34, "F104–C103": 3.29, "Si74–O77": 3.36}, "bonded_neighbours_Å": {"Si74": "F104 1.56, F100 1.57, F101 1.58, O78 1.60", "O77": "C103 1.34, Si69 1.66", "C103": "F106 1.34, F107 1.34, F105 1.34, O77 1.34", "F104": "Si74 1.56"}, "bader_charges_e": {"Si74": 3.28, "O77": -1.4, "C103": 2.54, "F104": -0.83, "sum over the atoms from the gas": -0.27}, "gap_eV": {"r²SCAN+rVV10": 6.34, "HSE06-D3(BJ)": 7.42}, "dipole_e_Å": -0.26}]}, "structures": {"about": "Positions in Å of the reacting groups and the atoms that hold them, with the vacuum along +z. The minima and saddles are r²SCAN+rVV10's. The slab is periodic in its plane, so two bonded atoms may be printed a cell apart.", "the path's start": "Si69 6.32 -0.98 14.38; Si74 8.03 0.66 16.13; O77 6.88 0.38 15.05; O78 9.49 0.31 15.61; F100 7.75 -0.15 17.45; F101 7.96 2.19 16.54; C103 3.80 3.38 15.40; F104 5.00 3.43 15.97; F105 2.99 2.61 16.12; F106 3.29 4.61 15.35; F107 3.91 2.89 14.18", "the saddle": "Si69 6.31 -0.93 14.40; Si74 7.91 1.10 16.01; O77 6.66 0.54 15.01; O78 9.03 0.04 15.25; F100 7.92 0.40 17.44; F101 9.02 2.32 15.91; C103 4.80 2.18 15.20; F104 6.80 2.30 16.46; F105 4.39 1.50 16.17; F106 4.97 3.40 15.34; F107 4.60 1.75 14.05", "the path's end": "Si69 6.26 -0.86 14.39; Si74 9.16 0.86 17.03; O77 6.51 0.67 14.97; O78 9.55 0.22 15.61; F100 10.29 0.64 18.09; F101 8.94 2.42 16.91; C103 5.59 1.47 15.54; F104 7.85 0.21 17.56; F105 5.05 0.92 16.64; F106 6.16 2.62 15.90; F107 4.57 1.74 14.70"}, "run_times": ["search for the lowest product with the learned potential PET-MAD and D3(BJ), 2 runs (102 to 107 atoms): 483 to 700 s each on 16 vCPUs (AMD EPYC).", "relaxations with the learned potential PET-MAD and D3(BJ) (102 atoms): 377 s on 8 vCPUs (AMD EPYC).", "search for the step's paths with the learned potential PET-MAD and D3(BJ) (107 atoms): 1,686 s on 16 vCPUs (AMD EPYC).", "starts for a second search with the learned potential PET-MAD and D3(BJ) (107 atoms): 545 s on 8 vCPUs (AMD EPYC).", "searches for saddles and their ends with a learned potential, and not DFT (107 atoms): 78 s on one shared H100.", "single points on a second search's paths with the learned potential PET-MAD and D3(BJ) (107 atoms): 89 s on 4 vCPUs (AMD EPYC).", "first guesses at the step's saddles with the learned potential PET-MAD and D3(BJ) (107 atoms): 492 s on 16 vCPUs (AMD EPYC).", "relaxations with a learned potential, and not DFT (107 atoms): 45 s on one shared H100.", "checks of the proposed structures with the learned potential PET-MAD and D3(BJ) (107 atoms): 24 s on 8 vCPUs (Intel Xeon).", "single points of a molecule or a capped cluster in HSE06-D3(BJ), ωB97M-V, r²SCAN+rVV10, in a triple-zeta basis, in PySCF, 2 runs (5 to 10 atoms): 41 to 58 s each on 8 vCPUs (AMD EPYC, Intel Xeon).", "CCSD(T) of a molecule or a capped cluster in a triple-zeta basis, with MP2 in a quadruple-zeta one, in PySCF, 2 runs (5 to 10 atoms): 42 to 88 s each on 8 vCPUs (AMD EPYC, Intel Xeon).", "single points of a molecule or a capped cluster in HSE06-D3(BJ), ωB97M-V, r²SCAN+rVV10, in a triple-zeta basis, in PySCF, 3 runs (15 atoms): 99 to 118 s each on 16 vCPUs (AMD EPYC).", "CCSD(T) of a molecule or a capped cluster in a triple-zeta basis, with MP2 in a quadruple-zeta one, in PySCF, 3 runs (15 atoms): 1,510 to 2,872 s each on 16 vCPUs (AMD EPYC)."]}